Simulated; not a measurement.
{"property": "formation energy and charge levels of a defect in a 2D semiconductor or insulator", "host": "monolayer SnS₂ (1T)", "formula": "SnS2", "defect": "Cu on a site of Sn", "symbol": "Cu_Sn", "series": ["Atoms on a site of Sn, in monolayer SnS₂, with what is put in changing", "Monolayers with Cu on the site of a cation, with the host changing"], "method": "Plane-wave PAW DFT in our DFT code, on a free-standing monolayer that repeats only in its plane, with no symmetry and no vibrations. r²SCAN+rVV10 made 112 rough relaxations in a cell of 36 sites at one k-point, from different sites, remade bonds, random moves and net spins, and from the lowest neutral shapes among 120 relaxations in the learned potential PET-MAD and in another. r²SCAN+rVV10 relaxed the lowest few at each charge in the main cell of 108 sites at Γ, and HSE06, which has no dispersion here, relaxed the lowest few of those, and each charge's shape at the next. r²SCAN+rVV10 also tried HSE06's lowest. rev-vdW-DF2 relaxed only r²SCAN+rVV10's lowest, or failing that HSE06's. Each of these three functionals has its own lattice, which is held. Forces were brought under 0.025 eV/Å. The charges from −2 to +2 were tried. The screened hybrid is a single point on HSE06's structure. It is r²SCAN with a share of exact exchange that follows the sheet's calculated screening, from 13% at short range to 100% at long range. Spin–orbit coupling is only in the values that name it, which are single points with any moment along the normal. Each listed charge's lowest state in the main cell was tested by our DFT code's search for lower electronic states. A charged cell is corrected to a lone defect by our own form of the dielectric-slab correction (after Komsa and others, Phys. Rev. X 4, 031044), with r²SCAN+rVV10's static polarisabilities and the far atoms' potentials. The large cell has 192 sites.", "lab_check_and_known_error": "This kind missed its lab check for levels, sites and ionisation energies, and passed it for the type of doping. The levels were measured by tunnelling in Mo and W dichalcogenides on substrates, while these sheets are free, and are themselves uncertain by 0.1 to 0.35 eV. With spin–orbit shifts added, HSE06's one-electron levels missed 21 measured depths by 0.30 eV on average (14% of the gap, against a mark of 10%), mostly by being shallower, and ordered 87% of clearly different pairs rightly. Its charge transition levels missed 12 by 0.29 eV (15%), the screened hybrid's by 0.27 (14%), and both ordered only 55% rightly. HSE06 had the measured type of doping in 24 of 26 cases, and the site, shape or spin in 10 of 14, some of them measured on thicker crystals, and two hosts' ionisation energies missed by 3% on average. Before doubtful measurements were set aside those were 25 of 29, 10 of 15 and, for three hosts, 6%. No formation energy was checked against a measurement. In r²SCAN+rVV10, and mostly in Mo and W dichalcogenides, a cell about twice as large moved formation energies and levels by 0.02 eV on average (under 1% of the mean energy or gap), though a shallow carrier's can move by 0.2. In that functional VASP repeated 49 formation energies to 0.02 eV on average (0.7% of their mean size), and 99 levels to under 0.01 eV (0.3% of the gap). In 59 cases from across this kind, a search with three times the starts found an HSE06 state that was over 0.1 eV lower (4% of a typical gap) at 10 of 195 charges, by up to 0.85 eV, though at none in a Mo or W dichalcogenide.", "definitions": "A defect counts as named while its guests stay near their sites and no other atom leaves its own by most of a bond. Other defects of the same atoms, such as swaps, weren't searched in full. Charge transition levels are thermodynamic, between the lowest shapes and spins found at each charge, and include the weakly screened energy of charging a sheet in vacuum. Of the band gaps, only the screened hybrid's and G₀W₀'s have that energy too, so a level just beyond another method's edge (a negative depth) can be inside a free sheet's gap. The screened hybrid's depths can be a few tenths of an eV too large, as its gap is mostly wider than G₀W₀'s and lacks spin–orbit coupling. A substrate or a dielectric would narrow the gap, and make donors and acceptors shallower. A carrier spreads over the cell if its mean weight on the outer half of the atoms is over 60% of that on all. A charge that is only such a carrier isn't counted, and a method that doesn't hold a charge has no value for its levels. A defect that is positive at mid-gap acts as a donor, and one that is negative as an acceptor, while a neutral one may still be a deep trap. There two charges are given where a level lies within 0.1 eV, and a neutral defect's spread carrier counts as given up. The screening length is 2π times the in-plane polarisability. One-electron levels are Kohn–Sham eigenvalues above that method's valence band, aligned by the far atoms with no charge correction. They're among the ten bands on either side of the last filled one, less those that spread over the cell. Without spin or spin–orbit coupling each holds two electrons. HSE06's solid reservoirs have r²SCAN+rVV10's cells, which are scaled to its own minimum unless they hold layers, chains or molecules. In a limit that is rich in one of the host's elements, the monolayer sets the other's, and no further compound is considered. A method in which the monolayer is unstable against its elements has no such limits. Heights count from the bent sheet, and nearest atoms are in Å from the defect's middle, with z along the normal. Moments are Hirshfeld's. A small v is a vacancy.", "notes": ["Cu_Sn(+1) has another spin within 0.05 eV in HSE06, so its spin is undecided.", "Cu_Sn(0) is counted, in r²SCAN+rVV10 and the runs that start from it, with another shape. There: One Cu lies on a site of Sn, with 6 S at 2.33 (×4) and 2.57 (×2) Å.", "Cu_Sn(-1) has another spin within 0.05 eV in HSE06, so its spin is undecided.", "The charge +3 wasn't tried, and may be stable too.", "In the screened hybrid the charge +2 is stable over less than 0.15 eV, which is within the method's error.", "In HSE06 the charge -2 is stable over less than 0.15 eV, which is within the method's error."], "host_values": {"lattice_constants_Å": {"HSE06": [3.66], "r²SCAN+rVV10": [3.655], "rev-vdW-DF2": [3.683]}, "bonds_in_HSE06_Å": {"Sn–S": [2.56]}, "band_gap_eV": {"HSE06": 2.52, "screened hybrid": 3.58, "r²SCAN+rVV10": 1.95, "rev-vdW-DF2": 1.48, "r²SCAN+rVV10 with spin–orbit coupling": 1.96, "G₀W₀ from r²SCAN, on HSE06's structure": 3.38}, "valence_band_from_the_vacuum_eV": {"HSE06": -7.44, "screened hybrid": -8.03, "r²SCAN+rVV10": -7.11, "rev-vdW-DF2": -6.95, "r²SCAN+rVV10 with spin–orbit coupling": -7.11}, "static_screening_length_in_r²SCAN+rVV10_Å": 46.2, "carriers_trapped_by_the_perfect_sheet": {"about": "In the same cells and methods, the sheet with no defect was searched for a pair of holes or of electrons that traps itself, from joined atoms and broken bonds, and in HSE06 for a single carrier, from a few distortions. A positive depth means that they are lower trapped than in the band, and a negative one that the state is metastable. No barrier to trapping was calculated, and none of this was checked against a measurement.", "states": [{"carriers": "two holes", "structure_in_HSE06": "Of the host's atoms, these have drawn together: S–S from 3.66 to 2.11 Å. Of the host's atoms, these have drawn apart: S–Sn from 2.56 to 3.73 Å and S–Sn from 2.56 to 3.74 Å. The sheet bends by 0.2 Å across the cell.", "transition": "(+2/0)", "above_the_valence_band_eV": {"HSE06": 0.08, "screened hybrid": 0.51, "r²SCAN+rVV10": -0.37}}]}, "formation_energy_eV_per_formula_unit": {"HSE06": -1.36, "r²SCAN+rVV10": -1.38, "rev-vdW-DF2": -1.11}}, "formation_energy_when_neutral_eV": {"caution": "Some of these results are doubtful; see the notes after them.", "from fcc Cu and α-Sn": {"HSE06": 2.76, "r²SCAN+rVV10": 2.7, "rev-vdW-DF2": 2.39, "r²SCAN+rVV10 in the large cell": 2.73}, "on the two limits": "They are lower bounds, since a guest's own compounds with the host's elements may form first, which can raise them by several eV.", "Sn-rich, with Cu from fcc Cu": {"HSE06": 2.76, "r²SCAN+rVV10": 2.7, "rev-vdW-DF2": 2.39}, "S-rich, with Cu from fcc Cu": {"HSE06": 1.4, "r²SCAN+rVV10": 1.32, "rev-vdW-DF2": 1.28}, "notes_on_the_results": {"caution": ["At the charge 0, r²SCAN+rVV10 has another shape or spin than HSE06, and rev-vdW-DF2 starts from that."]}}, "charge_with_the_Fermi_level_at_mid_gap": {"HSE06": "0", "screened hybrid": "0 or -1", "r²SCAN+rVV10": "0", "rev-vdW-DF2": "0"}, "charges_stable_within_the_gap": {"HSE06": [2, 1, 0, -1, -2], "screened hybrid": [2, 1, 0, -1, -2]}, "charge_transition_levels": [{"transition": "(+2/+1)", "caution": "Some of these results are doubtful; see the notes after them.", "from_the_vacuum_eV": {"HSE06": -7.15, "screened hybrid": -7.37, "r²SCAN+rVV10": -7.47, "rev-vdW-DF2": -7.27, "r²SCAN+rVV10 with spin–orbit coupling": -7.46, "r²SCAN+rVV10 in the large cell": -7.49}, "above_the_valence_band_eV": {"HSE06": 0.3, "screened hybrid": 0.66, "r²SCAN+rVV10": -0.35, "rev-vdW-DF2": -0.33, "r²SCAN+rVV10 with spin–orbit coupling": -0.35, "r²SCAN+rVV10 in the large cell": -0.38}, "below_the_conduction_band_eV": {"HSE06": 2.23, "screened hybrid": 2.93, "r²SCAN+rVV10": 2.31, "rev-vdW-DF2": 1.81, "r²SCAN+rVV10 with spin–orbit coupling": 2.31, "r²SCAN+rVV10 in the large cell": 2.33}, "notes_on_the_results": {"caution": ["In the screened hybrid the perfect sheet's own level for trapped holes is deeper than this one or within 0.2 eV of it, so in this step the defect holds them little better, if at all. At the charge +2 the same atoms were 0.9 eV lower as another defect, in r²SCAN+rVV10, which isn't counted. At the charge +1 the same atoms were 0.3 eV lower as another defect, in HSE06, which isn't counted."]}}, {"transition": "(+1/0)", "caution": "Some of these results are doubtful; see the notes after them.", "from_the_vacuum_eV": {"HSE06": -6.51, "screened hybrid": -6.48, "r²SCAN+rVV10": -6.71, "rev-vdW-DF2": -6.72, "r²SCAN+rVV10 with spin–orbit coupling": -6.71, "r²SCAN+rVV10 in the large cell": -6.71}, "above_the_valence_band_eV": {"HSE06": 0.93, "screened hybrid": 1.55, "r²SCAN+rVV10": 0.4, "rev-vdW-DF2": 0.22, "r²SCAN+rVV10 with spin–orbit coupling": 0.4, "r²SCAN+rVV10 in the large cell": 0.4}, "below_the_conduction_band_eV": {"HSE06": 1.59, "screened hybrid": 2.04, "r²SCAN+rVV10": 1.55, "rev-vdW-DF2": 1.26, "r²SCAN+rVV10 with spin–orbit coupling": 1.55, "r²SCAN+rVV10 in the large cell": 1.55}, "notes_on_the_results": {"caution": ["At the charge 0, r²SCAN+rVV10 has another shape or spin than HSE06, and rev-vdW-DF2 starts from that. At the charge +1 the same atoms were 0.3 eV lower as another defect, in HSE06, which isn't counted."]}}, {"transition": "(0/-1)", "caution": "Some of these results are doubtful; see the notes after them.", "from_the_vacuum_eV": {"HSE06": -5.96, "screened hybrid": -6.29, "r²SCAN+rVV10": -6.03, "rev-vdW-DF2": -5.87, "r²SCAN+rVV10 with spin–orbit coupling": -6.03, "r²SCAN+rVV10 in the large cell": -6.04}, "above_the_valence_band_eV": {"HSE06": 1.48, "screened hybrid": 1.74, "r²SCAN+rVV10": 1.08, "rev-vdW-DF2": 1.08, "r²SCAN+rVV10 with spin–orbit coupling": 1.08, "r²SCAN+rVV10 in the large cell": 1.07}, "below_the_conduction_band_eV": {"HSE06": 1.04, "screened hybrid": 1.85, "r²SCAN+rVV10": 0.87, "rev-vdW-DF2": 0.4, "r²SCAN+rVV10 with spin–orbit coupling": 0.88, "r²SCAN+rVV10 in the large cell": 0.88}, "notes_on_the_results": {"caution": ["At the charge 0, r²SCAN+rVV10 has another shape or spin than HSE06, and rev-vdW-DF2 starts from that."]}}, {"transition": "(-1/-2)", "from_the_vacuum_eV": {"HSE06": -5.02, "screened hybrid": -4.94, "r²SCAN+rVV10": -4.67, "rev-vdW-DF2": -4.75, "r²SCAN+rVV10 with spin–orbit coupling": -4.67, "r²SCAN+rVV10 in the large cell": -4.67}, "above_the_valence_band_eV": {"HSE06": 2.42, "screened hybrid": 3.09, "r²SCAN+rVV10": 2.45, "rev-vdW-DF2": 2.19, "r²SCAN+rVV10 with spin–orbit coupling": 2.44, "r²SCAN+rVV10 in the large cell": 2.44}, "below_the_conduction_band_eV": {"HSE06": 0.11, "screened hybrid": 0.5, "r²SCAN+rVV10": -0.49, "rev-vdW-DF2": -0.71, "r²SCAN+rVV10 with spin–orbit coupling": -0.49, "r²SCAN+rVV10 in the large cell": -0.49}}], "agreement_of_the_methods": "HSE06, r²SCAN+rVV10 and rev-vdW-DF2 agree on the sign of the formation energy from the elements, and span 0.37 eV, or 13% of the largest. HSE06, screened hybrid, r²SCAN+rVV10 and rev-vdW-DF2 agree on its charge at mid-gap, though a level lies close to there. From the vacuum, the 4 functionals' (+2/+1) levels span 0.32 eV, or 13% of HSE06's gap. From the vacuum, the 4 functionals' (+1/0) levels span 0.24 eV, or 10% of HSE06's gap. From the vacuum, the 4 functionals' (0/-1) levels span 0.42 eV, or 17% of HSE06's gap. From the vacuum, the 4 functionals' (-1/-2) levels span 0.35 eV, or 14% of HSE06's gap.", "states": [{"charge": 2, "method": "HSE06", "net_spin_μB": 1, "structure": "One S lies 1.22 Å along the normal and 1.07 Å sideways from a site of Sn, with 2 S at 2.03 and 2.10 Å and 1 Cu at 2.40 Å. From it, that site's other neighbours are 3 S at 3.30, 3.95 and 4.14 Å. One Cu lies 0.43 Å along the normal and 0.60 Å sideways from a site of Sn, with 5 S at 2.27 (×2), 2.30, 2.38 and 2.40 Å and 1 Sn at 3.24 Å. A site of S is empty, and around it Sn–Sn is 4.20 Å, against 3.66 Å in the perfect sheet. Those two sites are 2.56 Å apart. The sheet bends by 0.3 Å across the cell.", "largest_moments_μB": ["Cu 0.39", "S 0.26", "S 0.09", "S 0.07", "S 0.05", "S 0.05"], "Bader_charges_e": ["S -0.01", "Cu +0.67"], "one_electron_levels_in_the_gap_eV": {"HSE06": ["0.25: up, filled, 84% on S, 10% on Cu, 5% on Sn", "1.79: down, empty, 61% on S, 31% on Cu, 8% on Sn"], "r²SCAN+rVV10 with spin–orbit coupling": ["0.02: filled", "0.13: filled", "0.41: filled", "1.06: empty", "1.78 (×2): empty", "1.83: empty"]}, "charge_correction_eV": 2.43, "nearest_atoms": ["S -0.64 0.56 -1.31", "Cu -0.56 -1.11 0.41", "S -0.58 1.26 0.66", "S -2.59 0.76 -1.84", "S -2.54 -1.56 1.42", "S 1.31 -1.65 1.60", "S -0.57 -2.73 -1.21", "Sn 1.26 2.98 0.09", "Sn 3.22 -0.72 0.36", "Sn 1.23 -3.80 0.20", "S -0.58 3.80 -1.50", "Sn -2.66 2.92 -0.32", "Sn -2.47 -3.75 0.11", "S 2.89 1.60 1.41", "S 4.74 0.46 -1.31", "S 2.99 3.70 -1.46", "S 3.04 -2.62 -1.28", "Sn -4.31 -0.59 -0.03", "S -0.65 -4.81 1.61"], "next_states_found": [{"higher_by_eV": {"HSE06": 0.14}, "net_spin_μB": 1, "structure": "One S lies 0.07 Å inwards and 1.18 Å sideways from a site of S, with 1 S at 2.04 Å, 1 Cu at 2.31 Å and 1 Sn at 2.60 Å. From it, that site's other neighbours are 1 Sn at 3.86 Å. One Cu lies 0.33 Å along the normal and 0.33 Å sideways from a site of Sn, with 5 S at 2.31 (×2), 2.35 (×2) and 2.38 Å. From it, that site's other neighbours are 1 S at 3.20 Å. Those two sites are 2.56 Å apart. Of the host's atoms, these have drawn together: S–S from 3.66 to 2.04 Å. Of the host's atoms, these have drawn apart: S–Sn from 2.56 to 3.50 Å, S–Sn from 2.56 to 3.66 Å and S–Sn from 2.56 to 3.76 Å. The sheet bends by 0.3 Å across the cell."}, {"higher_by_eV": {"HSE06": 0.58}, "net_spin_μB": 1, "structure": "One Cu lies 0.06 Å sideways from a site of Sn, with 6 S at 2.27 (×4), 2.57 and 2.65 Å. Of the host's atoms, these have drawn together: S–S from 3.66 to 1.98 Å. Of the host's atoms, these have drawn apart: S–Sn from 2.56 to 3.65 Å (×2)."}]}, {"charge": 1, "method": "HSE06", "net_spin_μB": 2, "structure": "One Cu lies 0.06 Å along the normal and 0.05 Å sideways from a site of Sn, with 6 S at 2.38 (×2), 2.42, 2.46 (×2) and 2.48 Å. Of the host's atoms, these have drawn together: S–S from 3.66 to 2.02 Å. Of the host's atoms, these have drawn apart: S–Sn from 2.56 to 3.73 Å (×2).", "largest_moments_μB": ["Cu 0.56", "S 0.33", "S 0.32", "S 0.25", "S 0.16", "S 0.16", "S 0.14"], "Bader_charges_e": ["Cu +0.77"], "one_electron_levels_in_the_gap_eV": {"HSE06": ["0.03: up, filled, 91% on S, 7% on Sn", "0.19 (×2): up, filled, 86% on S, 11% on Cu", "0.13: down, filled, 92% on S, 7% on Sn", "1.94 (×2): down, empty, 70% on S, 26% on Cu"], "r²SCAN+rVV10 with spin–orbit coupling": ["0.04: filled", "0.11: filled", "0.36: filled", "0.43: filled", "1.24: empty", "1.38: empty"]}, "charge_correction_eV": 0.59, "nearest_atoms": ["Cu 0.00 0.00 0.11", "S -1.01 1.27 -1.74", "S 1.01 1.27 -1.73", "S 1.77 -0.90 1.42", "S -1.78 -0.91 1.42", "S 0.00 -1.98 -1.28", "S 0.00 2.12 1.38", "Sn 1.81 -3.09 0.08", "Sn -1.81 -3.09 0.08", "Sn -1.72 3.30 -0.01", "Sn 1.72 3.30 -0.01", "Sn 3.82 -0.09 0.31", "Sn -3.82 -0.09 0.31"], "next_states_found": [{"higher_by_eV": {"HSE06": 0.03}, "net_spin_μB": 0, "structure": "One S lies 0.69 Å beyond the sheet's outer plane of atoms, with 1 S at 2.03 Å and 1 Sn at 2.46 Å. One Cu lies 0.12 Å sideways from a site of Sn, with 5 S at 2.26 (×2), 2.29 (×2) and 2.69 Å. Around a taken site of Sn, S–S has closed from 3.66 to 3.19 Å. A site of S is empty, and around it Sn–Sn is 3.96 Å, against 3.66 Å in the perfect sheet. Those two sites are 2.57 Å apart. Of the host's atoms, these have drawn apart: S–Sn from 2.56 to 3.31 Å. The sheet bends by 0.3 Å across the cell."}, {"higher_by_eV": {"HSE06": 0.03}, "net_spin_μB": 0, "structure": "One Cu lies 0.15 Å sideways from a site of Sn, with 5 S at 2.22 (×2), 2.25 (×2) and 2.72 Å. From it, that site's other neighbours are 1 S at 3.01 Å. Of the host's atoms, these have drawn together: S–S from 3.66 to 1.98 Å. Of the host's atoms, these have drawn apart: S–Sn from 2.56 to 3.58 Å (×2). The sheet bends by 0.3 Å across the cell."}]}, {"charge": 0, "method": "HSE06", "net_spin_μB": 1, "structure": "One Cu lies 0.07 Å along the normal and 0.07 Å sideways from a site of Sn, with 5 S at 2.34 (×3), 2.36 and 2.77 Å. From it, that site's other neighbours are 1 S at 2.86 Å. Of the host's atoms, these have drawn together: S–S from 3.66 to 2.05 Å. Of the host's atoms, these have drawn apart: S–Sn from 2.56 to 3.60 Å (×2).", "largest_moments_μB": ["Cu 0.41", "S 0.19", "S 0.19", "S 0.09", "S 0.09"], "Bader_charges_e": ["Cu +0.75"], "one_electron_levels_in_the_gap_eV": {"HSE06": ["0.18 (×2): up, filled, 92% on S, 7% on Sn", "0.60: up, filled, 83% on S, 13% on Cu", "0.78: up, filled, 83% on S, 15% on Cu", "0.18: down, filled, 92% on S, 6% on Sn", "0.24: down, filled, 91% on S, 8% on Sn", "0.71: down, filled, 80% on S, 16% on Cu"], "r²SCAN+rVV10 with spin–orbit coupling": ["0.14: filled", "0.33: filled", "0.88: empty", "0.99: empty", "1.05: empty"]}, "nearest_atoms": ["Cu 0.00 0.00 0.10", "S 1.03 1.33 -1.55", "S -1.02 1.33 -1.56", "S -1.73 -0.96 1.35", "S 1.74 -0.95 1.35", "S 0.00 -2.20 -1.59", "S 0.00 2.40 1.65", "Sn 1.76 -3.08 -0.10", "Sn -1.76 -3.08 -0.10", "Sn -1.69 3.32 0.13", "Sn 1.69 3.32 0.13", "Sn -3.76 -0.09 0.30", "Sn 3.77 -0.09 0.30"], "next_states_found": [{"higher_by_eV": {"HSE06": 0.3}, "net_spin_μB": 1, "structure": "One Cu lies on a site of Sn, with 6 S at 2.32 (×4) and 2.58 (×2) Å."}]}, {"charge": -1, "method": "HSE06", "net_spin_μB": 2, "structure": "One Cu lies on a site of Sn, with 6 S at 2.46 Å.", "largest_moments_μB": ["Cu 0.62", "S 0.21", "S 0.21", "S 0.21", "S 0.21", "S 0.21", "S 0.21"], "Bader_charges_e": ["Cu +0.81"], "one_electron_levels_in_the_gap_eV": {"HSE06": ["0.46 (×2): up, filled, 85% on S, 11% on Cu", "0.08 (×2): down, filled, 92% on S, 8% on Sn", "0.21 (×2): down, filled, 91% on S, 7% on Sn", "0.30: down, filled, 92% on S, 5% on Cu", "2.16 (×2): down, empty, 66% on S, 30% on Cu"], "r²SCAN+rVV10 with spin–orbit coupling": ["0.09 (×3): filled", "0.18 (×2): filled", "0.22: filled", "0.68 (×2): filled", "1.60 (×2): empty"]}, "charge_correction_eV": 0.61, "nearest_atoms": ["Cu 0.00 0.00 0.01", "S 1.75 1.02 -1.39", "S 0.00 -2.02 -1.39", "S -1.75 1.01 -1.39", "S 1.75 -1.01 1.41", "S 0.00 2.02 1.42", "S -1.75 -1.01 1.41", "Sn -1.79 3.11 0.02", "Sn 1.79 -3.11 0.01", "Sn 1.79 3.11 0.02", "Sn -1.79 -3.11 0.01", "Sn -3.59 0.00 0.02", "Sn 3.59 0.00 0.01"], "next_states_found": [{"higher_by_eV": {"HSE06": 0.03}, "net_spin_μB": 0, "structure": "One Cu lies on a site of Sn, with 4 S at 2.28 Å. From it, that site's other neighbours are 2 S at 2.95 Å. Around a taken site of Sn, S–S has closed from 3.66 to 3.21 Å (×2). The sheet bends by 0.3 Å across the cell."}, {"higher_by_eV": {"HSE06": 0.22}, "net_spin_μB": 0, "structure": "One Cu lies on a site of Sn, with 6 S at 2.35 (×2) and 2.53 (×4) Å. Its moments are opposed (a broken-symmetry state), so this isn't a true gap between multiplets."}]}, {"charge": -2, "method": "HSE06", "net_spin_μB": 1, "structure": "One Cu lies on a site of Sn, with 4 S at 2.42 Å. From it, that site's other neighbours are 2 S at 2.85 Å. The sheet bends by 0.2 Å across the cell.", "largest_moments_μB": ["Cu 0.51", "S 0.11", "S 0.11", "S 0.11", "S 0.11"], "Bader_charges_e": ["Cu +0.81"], "one_electron_levels_in_the_gap_eV": {"HSE06": ["0.09: up, filled, 91% on S, 7% on Sn", "0.14 (×4): up, filled, 92% on S, 7% on Sn", "0.16: up, filled, 92% on S, 8% on Sn", "0.38: up, filled, 92% on S, 6% on Sn", "0.78: up, filled, 85% on S, 11% on Cu", "0.94: up, filled, 83% on S, 14% on Cu", "0.03: down, filled, 92% on S, 7% on Sn", "0.12 (×2): down, filled, 92% on S, 7% on Sn", "0.17 (×2): down, filled, 92% on S, 8% on Sn", "0.20: down, filled, 92% on S, 8% on Sn", "0.29: down, filled, 92% on S, 5% on Sn", "0.39: down, filled, 92% on S, 6% on Sn", "0.90: down, filled, 82% on S, 14% on Cu"], "r²SCAN+rVV10 with spin–orbit coupling": ["0.04 (×2): filled", "0.09: filled", "0.15 (×5): filled", "0.19 (×5): filled", "0.22: filled", "0.31: filled", "0.48 (×2): filled", "1.13: filled", "1.30: filled", "1.33: filled"]}, "charge_correction_eV": 2.44, "nearest_atoms": ["Cu 0.00 0.00 0.00", "S -0.08 2.02 1.33", "S 0.08 -2.02 -1.32", "S 1.79 0.94 -1.32", "S -1.79 -0.94 1.32", "S -1.99 1.15 -1.69", "S 2.00 -1.15 1.69", "Sn 1.77 3.06 0.00", "Sn -1.77 -3.06 0.00", "Sn -1.82 3.07 -0.16", "Sn 1.82 -3.07 0.16", "Sn 3.57 -0.04 0.16", "Sn -3.57 0.04 -0.16"]}], "lowest_neutral_shapes_of_the_search": [{"method": "r²SCAN+rVV10, roughly, in the small cell", "above_the_lowest_eV": 0.0, "net_spin_μB": 1, "structure": "One Cu lies on a site of Sn, with 6 S at 2.33 (×2), 2.34 (×2) and 2.57 (×2) Å."}, {"method": "r²SCAN+rVV10, roughly, in the small cell", "above_the_lowest_eV": 0.38, "net_spin_μB": 1, "structure": "One S lies 0.59 Å beyond the sheet's outer plane of atoms, bridging two atoms, with 1 S at 2.02 Å and 1 Cu at 2.28 Å. One Cu lies 0.23 Å sideways from a site of Sn, with 5 S at 2.28, 2.38, 2.40, 2.43 and 2.46 Å. From it, that site's other neighbours are 1 S at 3.20 Å. A site of S is empty, and around it Sn–Sn is 4.04 Å, against 3.66 Å in the perfect sheet. Those two sites are 2.56 Å apart."}, {"method": "r²SCAN+rVV10, roughly, in the small cell", "above_the_lowest_eV": 0.4, "net_spin_μB": 1, "structure": "One S lies 0.15 Å outwards and 1.17 Å sideways from a site of S, with 1 S at 2.07 Å, 1 Cu at 2.31 Å and 1 Sn at 2.77 Å. From it, that site's other neighbours are 1 Sn at 3.92 Å. One Cu lies 0.25 Å along the normal and 0.11 Å sideways from a site of Sn, with 5 S at 2.31, 2.34, 2.44 and 2.46 (×2) Å. From it, that site's other neighbours are 1 S at 2.99 Å. Those two sites are 2.56 Å apart. Of the host's atoms, these have drawn apart: S–Sn from 2.57 to 3.45 Å."}, {"method": "r²SCAN+rVV10, roughly, in the small cell", "above_the_lowest_eV": 0.42, "net_spin_μB": 1, "structure": "One S lies 0.58 Å beyond the sheet's outer plane of atoms, with 1 S at 2.05 Å and 1 Sn at 2.47 Å. One Cu lies 0.07 Å along the normal and 0.19 Å sideways from a site of Sn, with 5 S at 2.37 (×2), 2.40 (×2) and 2.52 Å. A site of S is empty, and around it Sn–Sn is 3.91 Å, against 3.66 Å in the perfect sheet. Those two sites are 2.57 Å apart. Of the host's atoms, these have drawn apart: S–Sn from 2.57 to 3.26 Å."}], "run_times": ["r²SCAN+rVV10 single point in our DFT code (36 atoms): 12 s on 4 vCPUs (AMD EPYC).", "r²SCAN+rVV10 rough relaxations of the search, up to eight in turn, in our DFT code, 25 runs (36 atoms): 33 to 1,544 s each on 4 vCPUs (AMD EPYC, Intel Xeon).", "relaxations with a learned potential, and not DFT (36 atoms): 8 s on one shared H100.", "relaxations with the learned potential PET-MAD, and not DFT (36 atoms): 128 s on 16 vCPUs (AMD EPYC).", "r²SCAN+rVV10 single point in our DFT code, 7 runs (108 atoms): 27 to 173 s each on 16 vCPUs (AMD EPYC, Intel Xeon).", "r²SCAN+rVV10 relaxation in our DFT code, 19 runs (108 atoms): 49 to 603 s each on 16 vCPUs (AMD EPYC, Intel Xeon).", "HSE06 single point in our DFT code (108 atoms): 14 s on one H100.", "HSE06 relaxation in our DFT code, 22 runs (108 atoms): 10 to 52 s each on one H200.", "HSE06 search for a lower electronic state in our DFT code, 5 runs (108 atoms): 24 to 28 s each on one H200.", "r²SCAN+rVV10 search for a lower electronic state in our DFT code, 7 runs (108 atoms): 106 to 359 s each on 16 vCPUs (AMD EPYC, Intel Xeon).", "screened hybrid single point in our DFT code (108 atoms): 26 s on one H200.", "screened hybrid single point with a search for a lower electronic state in our DFT code, 5 runs (108 atoms): 72 to 86 s each on one H200.", "rev-vdW-DF2 single point in our DFT code (108 atoms): 23 s on 16 vCPUs (AMD EPYC).", "rev-vdW-DF2 relaxation with a search for a lower electronic state in our DFT code, 5 runs (108 atoms): 118 to 231 s each on 16 vCPUs (AMD EPYC, Intel Xeon).", "r²SCAN+rVV10 spin–orbit single point in our DFT code (108 atoms): 13 s on one H200.", "r²SCAN+rVV10 spin–orbit single point with a search for a lower electronic state in our DFT code, 5 runs (108 atoms): 21 to 23 s each on one H200.", "r²SCAN+rVV10 single point in our DFT code (192 atoms): 11 s on one H200.", "r²SCAN+rVV10 relaxation in our DFT code, 5 runs (192 atoms): 20 to 39 s each on one H200.", "HSE06 search for a lower electronic state in our DFT code, 2 runs (108 atoms): 2,267 to 2,739 s each on 16 vCPUs (Intel Xeon)."]}